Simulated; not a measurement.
{"material": "amorphous Si₀.₇Al₀.₃N₁.₂₃ on GaN", "family": "amorphous insulators on GaN and silicon carbide", "design": {"channel": "GaN", "host": "Si", "guest": "Al", "share": 0.3, "nitrogen": 1}, "what": "one periodic stack of amorphous Si₀.₇Al₀.₃N₁.₂₃ and GaN(0001), with two interfaces", "formula": "Al19Ga120H18N205Si45", "method": "Quenched from the melt with the learned potential PET-MAD, and partly relaxed in r²SCAN with the channel's inner planes held. The barriers use this stack's line-up, HSE06 edges for the channel, and dielectric-dependent PBE0 edges for the vibrating glass. The channel is two mirrored halves, whose backs are capped with hydrogen and face each other across a gap.", "check_against_measurements": {"summary": "Barriers for holes were compared with 18 photoemission values from three groups, mostly of simple oxides on GaN. A change of insulator within one group's values was 0.63 eV off, against 1.03 eV for predicting no change, but among the metal oxides alone it was hardly better than predicting no change. Barriers for electrons failed the same check (1.6 eV off, no better than no change), and oxynitrides, the interface's own dipole and the other properties are unchecked.", "properties": {"barrier for holes": {"bar": "missed, with an error in a change of 0.63 eV, where 0.5 was allowed and predicting no change gives 1.03", "least_change_taken_as_resolved": "0.65 eV"}}, "failed": {"barrier for electrons": "an error in a change of 1.63 eV, against a bar of 0.50 and 1.60 for predicting no change"}}, "known_limit": "Against 12 measured cases on GaN and SiC, ten of this method's conduction edges were within about 0.8 eV, as often high as low. MgO's was about 3 eV too low, and that of an oxide of Al and Ti 1.5 eV too high. So a change in the barrier for electrons between insulators was no better than predicting none.", "caveats": ["By our own rule, a cell is partly crystallised if its cations' strongest Bragg peak is over half a perfect crystal's. Glassy ones have 0.15 to 0.4 of it, and some lie between.", "The hybrid's gaps of these glasses can miss those of real films by about 2 eV either way. Silica's is 9.9 eV against a measured 8.9 (Afanas'ev and Stesmans, 2000), and MgO's barriers on GaN are 2.3 eV for holes and 0.1 for electrons, against a measured 1.2 and 2.8 (Supardan and colleagues, 2019)."], "against_photoemission": "This very pair wasn't compared. In the check's Si₃N₄ on GaN, the barrier for holes is 0.53 eV above one group's measured value. This design may miss by another amount.", "quench_ps": 13.8, "partly_crystallised": false, "strongest_bragg_peak_of_the_cations": 0.359, "barriers_ev": {"electrons": 1.718, "holes": -0.203}, "r2scan_gap_at_one_k_point_ev": 0.95, "largest_force_left_ev_angstrom": 0.171, "structure_from_learned_potential": {"lattice_angstrom": [[9.567, 5.524, 0.0], [-9.567, 5.524, 0.0], [0.0, 0.0, 47.667]], "sites_fractional": [["Ga", 0.0115, 0.4953, 0.5943], ["Ga", 0.1703, 0.8315, 0.5817], ["Ga", 0.0066, 0.9982, 0.5897], ["Ga", 0.1752, 0.3253, 0.5903], ["Ga", 0.3322, 0.6622, 0.5886], ["Ga", 0.339, 0.1604, 0.5827], ["Ga", 0.5063, 0.4908, 0.5875], ["Ga", 0.6666, 0.8425, 0.5877], ["Ga", 0.5165, 0.9958, 0.5871], ["Ga", 0.6657, 0.346, 0.5872], ["Ga", 0.835, 0.6765, 0.5917], ["Ga", 0.843, 0.173, 0.5875], ["N", 0.1637, 0.6601, 0.5757], ["N", 0.3437, 0.9907, 0.5739], ["N", 0.168, 0.161, 0.5736], ["N", 0.3385, 0.4957, 0.5771], ["N", 0.4966, 0.825, 0.5728], ["N", 0.5014, 0.3297, 0.5708], ["N", 0.6674, 0.6708, 0.576], ["N", 0.8397, 0.0007, 0.5755], ["N", 0.6712, 0.1751, 0.5765], ["N", 0.8437, 0.5069, 0.5798], ["N", 0.0017, 0.8305, 0.5749], ["N", 0.0126, 0.3377, 0.5756], ["Ga", 0.1657, 0.6633, 0.5338], ["Ga", 0.3355, 0.9993, 0.5325], ["Ga", 0.1653, 0.1665, 0.5334], ["Ga", 0.3336, 0.4985, 0.5348], ["Ga", 0.4993, 0.8318, 0.5328], ["Ga", 0.5006, 0.3337, 0.5315], ["Ga", 0.6666, 0.6674, 0.5344], ["Ga", 0.8345, 1.0, 0.5342], ["Ga", 0.6673, 0.1681, 0.5341], ["Ga", 0.8365, 0.5019, 0.5355], ["Ga", 0.9983, 0.8331, 0.5335], ["Ga", 0.0025, 0.3349, 0.5347], ["N", 0.0, 0.5, 0.5207], ["N", 0.1667, 0.8333, 0.5207], ["N", 0.0, 0.0, 0.5207], ["N", 0.1667, 0.3333, 0.5207], ["N", 0.3333, 0.6667, 0.5207], ["N", 0.3333, 0.1667, 0.5207], ["N", 0.5, 0.5, 0.5207], ["N", 0.6667, 0.8333, 0.5207], ["N", 0.5, 0.0, 0.5207], ["N", 0.6667, 0.3333, 0.5207], ["N", 0.8333, 0.6667, 0.5207], ["N", 0.8333, 0.1667, 0.5207], ["Ga", 0.0, 0.5, 0.4796], ["Ga", 0.1667, 0.8333, 0.4796], ["Ga", 0.0, 0.0, 0.4796], ["Ga", 0.1667, 0.3333, 0.4796], ["Ga", 0.3333, 0.6667, 0.4796], ["Ga", 0.3333, 0.1667, 0.4796], ["Ga", 0.5, 0.5, 0.4796], ["Ga", 0.6667, 0.8333, 0.4796], ["Ga", 0.5, 0.0, 0.4796], ["Ga", 0.6667, 0.3333, 0.4796], ["Ga", 0.8333, 0.6667, 0.4796], ["Ga", 0.8333, 0.1667, 0.4796], ["N", 0.1667, 0.6667, 0.4662], ["N", 0.3333, 1.0, 0.4662], ["N", 0.1667, 0.1667, 0.4662], ["N", 0.3333, 0.5, 0.4662], ["N", 0.5, 0.8333, 0.4662], ["N", 0.5, 0.3333, 0.4662], ["N", 0.6667, 0.6667, 0.4662], ["N", 0.8333, 1.0, 0.4662], ["N", 0.6667, 0.1667, 0.4662], ["N", 0.8333, 0.5, 0.4662], ["N", 0.0, 0.8333, 0.4662], ["N", 1.0, 0.3333, 0.4662], ["Ga", 0.1667, 0.6667, 0.4252], ["Ga", 0.3333, 1.0, 0.4252], ["Ga", 0.1667, 0.1667, 0.4252], ["Ga", 0.3333, 0.5, 0.4252], ["Ga", 0.5, 0.8333, 0.4252], ["Ga", 0.5, 0.3333, 0.4252], ["Ga", 0.6667, 0.6667, 0.4252], ["Ga", 0.8333, 1.0, 0.4252], ["Ga", 0.6667, 0.1667, 0.4252], ["Ga", 0.8333, 0.5, 0.4252], ["Ga", 0.0, 0.8333, 0.4252], ["Ga", 1.0, 0.3333, 0.4252], ["N", 0.0, 0.5, 0.4117], ["N", 0.1667, 0.8333, 0.4117], ["N", 0.0, 0.0, 0.4117], ["N", 0.1667, 0.3333, 0.4117], ["N", 0.3333, 0.6667, 0.4117], ["N", 0.3333, 0.1667, 0.4117], ["N", 0.5, 0.5, 0.4117], ["N", 0.6667, 0.8333, 0.4117], ["N", 0.5, 0.0, 0.4117], ["N", 0.6667, 0.3333, 0.4117], ["N", 0.8333, 0.6667, 0.4117], ["N", 0.8333, 0.1667, 0.4117], ["Ga", 0.0, 0.5, 0.3707], ["Ga", 0.1667, 0.8333, 0.3707], ["Ga", 0.0, 0.0, 0.3707], ["Ga", 0.1667, 0.3333, 0.3707], ["Ga", 0.3333, 0.6667, 0.3707], ["Ga", 0.3333, 0.1667, 0.3707], ["Ga", 0.5, 0.5, 0.3707], ["Ga", 0.6667, 0.8333, 0.3707], ["Ga", 0.5, 0.0, 0.3707], ["Ga", 0.6667, 0.3333, 0.3707], ["Ga", 0.8333, 0.6667, 0.3707], ["Ga", 0.8333, 0.1667, 0.3707], ["N", 0.1667, 0.6667, 0.3572], ["N", 0.3333, 1.0, 0.3572], ["N", 0.1667, 0.1667, 0.3572], ["N", 0.3333, 0.5, 0.3572], ["N", 0.5, 0.8333, 0.3572], ["N", 0.5, 0.3333, 0.3572], ["N", 0.6667, 0.6667, 0.3572], ["N", 0.8333, 1.0, 0.3572], ["N", 0.6667, 0.1667, 0.3572], ["N", 0.8333, 0.5, 0.3572], ["N", 0.0, 0.8333, 0.3572], ["N", 1.0, 0.3333, 0.3572], ["H", 0.3333, 1.0, 0.3358], ["H", 0.1667, 0.1667, 0.3358], ["H", 0.3333, 0.5, 0.3358], ["H", 0.5, 0.8333, 0.3358], ["H", 0.6667, 0.6667, 0.3358], ["H", 0.6667, 0.1667, 0.3358], ["H", 0.8333, 0.5, 0.3358], ["H", 0.0, 0.8333, 0.3358], ["H", 1.0, 0.3333, 0.3358], ["Ga", 0.005, 0.515, 0.999], ["Ga", 0.1726, 0.8454, 0.0006], ["Ga", 0.0041, 0.01, 0.0014], ["Ga", 0.1638, 0.3501, 0.9982], ["Ga", 0.3383, 0.6797, 0.9981], ["Ga", 0.3306, 0.1766, 0.0012], ["Ga", 0.504, 0.4984, 0.0001], ["Ga", 0.6703, 0.8308, 0.0005], ["Ga", 0.5097, 0.0036, 0.9996], ["Ga", 0.6626, 0.3286, 0.9989], ["Ga", 0.8366, 0.6733, 0.0016], ["Ga", 0.8393, 0.1762, 0.9991], ["N", 0.1744, 0.6791, 0.0139], ["N", 0.3413, 0.0103, 0.0123], ["N", 0.1654, 0.1808, 0.0136], ["N", 0.338, 0.509, 0.0109], ["N", 0.5058, 0.8353, 0.0133], ["N", 0.5004, 0.3338, 0.0147], ["N", 0.6679, 0.6664, 0.0145], ["N", 0.8333, 0.0039, 0.0126], ["N", 0.6714, 0.1688, 0.014], ["N", 0.8311, 0.5014, 0.0119], ["N", 0.0044, 0.8409, 0.0142], ["N", 0.0007, 0.3454, 0.0134], ["Ga", 0.1679, 0.668, 0.0546], ["Ga", 0.335, 0.0015, 0.0542], ["Ga", 0.1666, 0.169, 0.0547], ["Ga", 0.3338, 0.5011, 0.0535], ["Ga", 0.5003, 0.8331, 0.0545], ["Ga", 0.5007, 0.3333, 0.055], ["Ga", 0.6666, 0.6663, 0.0551], ["Ga", 0.8329, 0.0008, 0.0543], ["Ga", 0.6674, 0.167, 0.0545], ["Ga", 0.8329, 0.4992, 0.0539], ["Ga", 0.0009, 0.8341, 0.0551], ["Ga", 0.0001, 0.3347, 0.0543], ["N", 0.0, 0.5, 0.0679], ["N", 0.1667, 0.8333, 0.0679], ["N", 0.0, 0.0, 0.0679], ["N", 0.1667, 0.3333, 0.0679], ["N", 0.3333, 0.6667, 0.0679], ["N", 0.3333, 0.1667, 0.0679], ["N", 0.5, 0.5, 0.0679], ["N", 0.6667, 0.8333, 0.0679], ["N", 0.5, 0.0, 0.0679], ["N", 0.6667, 0.3333, 0.0679], ["N", 0.8333, 0.6667, 0.0679], ["N", 0.8333, 0.1667, 0.0679], ["Ga", 0.0, 0.5, 0.109], ["Ga", 0.1667, 0.8333, 0.109], ["Ga", 0.0, 0.0, 0.109], ["Ga", 0.1667, 0.3333, 0.109], ["Ga", 0.3333, 0.6667, 0.109], ["Ga", 0.3333, 0.1667, 0.109], ["Ga", 0.5, 0.5, 0.109], ["Ga", 0.6667, 0.8333, 0.109], ["Ga", 0.5, 0.0, 0.109], ["Ga", 0.6667, 0.3333, 0.109], ["Ga", 0.8333, 0.6667, 0.109], ["Ga", 0.8333, 0.1667, 0.109], ["N", 0.1667, 0.6667, 0.1224], ["N", 0.3333, 1.0, 0.1224], ["N", 0.1667, 0.1667, 0.1224], ["N", 0.3333, 0.5, 0.1224], ["N", 0.5, 0.8333, 0.1224], ["N", 0.5, 0.3333, 0.1224], ["N", 0.6667, 0.6667, 0.1224], ["N", 0.8333, 1.0, 0.1224], ["N", 0.6667, 0.1667, 0.1224], ["N", 0.8333, 0.5, 0.1224], ["N", 0.0, 0.8333, 0.1224], ["N", 1.0, 0.3333, 0.1224], ["Ga", 0.1667, 0.6667, 0.1635], ["Ga", 0.3333, 1.0, 0.1635], ["Ga", 0.1667, 0.1667, 0.1635], ["Ga", 0.3333, 0.5, 0.1635], ["Ga", 0.5, 0.8333, 0.1635], ["Ga", 0.5, 0.3333, 0.1635], ["Ga", 0.6667, 0.6667, 0.1635], ["Ga", 0.8333, 1.0, 0.1635], ["Ga", 0.6667, 0.1667, 0.1635], ["Ga", 0.8333, 0.5, 0.1635], ["Ga", 0.0, 0.8333, 0.1635], ["Ga", 1.0, 0.3333, 0.1635], ["N", 0.0, 0.5, 0.1769], ["N", 0.1667, 0.8333, 0.1769], ["N", 0.0, 0.0, 0.1769], ["N", 0.1667, 0.3333, 0.1769], ["N", 0.3333, 0.6667, 0.1769], ["N", 0.3333, 0.1667, 0.1769], ["N", 0.5, 0.5, 0.1769], ["N", 0.6667, 0.8333, 0.1769], ["N", 0.5, 0.0, 0.1769], ["N", 0.6667, 0.3333, 0.1769], ["N", 0.8333, 0.6667, 0.1769], ["N", 0.8333, 0.1667, 0.1769], ["Ga", 0.0, 0.5, 0.2179], ["Ga", 0.1667, 0.8333, 0.2179], ["Ga", 0.0, 0.0, 0.2179], ["Ga", 0.1667, 0.3333, 0.2179], ["Ga", 0.3333, 0.6667, 0.2179], ["Ga", 0.3333, 0.1667, 0.2179], ["Ga", 0.5, 0.5, 0.2179], ["Ga", 0.6667, 0.8333, 0.2179], ["Ga", 0.5, 0.0, 0.2179], ["Ga", 0.6667, 0.3333, 0.2179], ["Ga", 0.8333, 0.6667, 0.2179], ["Ga", 0.8333, 0.1667, 0.2179], ["N", 0.1667, 0.6667, 0.2314], ["N", 0.3333, 1.0, 0.2314], ["N", 0.1667, 0.1667, 0.2314], ["N", 0.3333, 0.5, 0.2314], ["N", 0.5, 0.8333, 0.2314], ["N", 0.5, 0.3333, 0.2314], ["N", 0.6667, 0.6667, 0.2314], ["N", 0.8333, 1.0, 0.2314], ["N", 0.6667, 0.1667, 0.2314], ["N", 0.8333, 0.5, 0.2314], ["N", 0.0, 0.8333, 0.2314], ["N", 1.0, 0.3333, 0.2314], ["H", 0.3333, 1.0, 0.2528], ["H", 0.1667, 0.1667, 0.2528], ["H", 0.3333, 0.5, 0.2528], ["H", 0.5, 0.8333, 0.2528], ["H", 0.6667, 0.6667, 0.2528], ["H", 0.6667, 0.1667, 0.2528], ["H", 0.8333, 0.5, 0.2528], ["H", 0.0, 0.8333, 0.2528], ["H", 1.0, 0.3333, 0.2528], ["N", 0.7773, 0.8801, 0.7748], ["N", 0.4584, 0.5928, 0.7202], ["N", 0.9912, 0.4635, 0.8223], ["Si", 0.3814, 0.4135, 0.7341], ["N", 0.1706, 0.7016, 0.7815], ["N", 0.3416, 0.1497, 0.6206], ["N", 0.2908, 0.1958, 0.6694], ["Si", 0.7728, 0.2801, 0.8929], ["N", 0.1382, 0.3949, 0.9568], ["Al", 0.6335, 0.5752, 0.8354], ["N", 0.1098, 0.1536, 0.7713], ["Si", 0.449, 0.6165, 0.6851], ["N", 0.8903, 0.5472, 0.7694], ["N", 0.3008, 0.0826, 0.8037], ["Al", 0.9905, 0.0629, 0.8999], ["Al", 0.3443, 0.8942, 0.9433], ["N", 0.8636, 0.8813, 0.9128], ["Si", 0.3445, 0.1194, 0.8987], ["Al", 0.2173, 0.3118, 0.6727], ["N", 0.0437, 0.4971, 0.7194], ["N", 0.6763, 0.1337, 0.9123], ["Si", 0.105, 0.1436, 0.7354], ["Al", 0.6053, 0.7961, 0.801], ["Si", 0.4857, 0.449, 0.898], ["Al", 0.1103, 0.3954, 0.7057], ["N", 0.4864, 0.7885, 0.6789], ["N", 0.47, 0.6026, 0.8189], ["N", 0.6199, 0.915, 0.7319], ["Si", 0.752, 0.0719, 0.8541], ["Si", 0.6676, 0.6198, 0.9466], ["Al", 0.602, 0.4313, 0.6908], ["N", 0.2114, 0.7178, 0.6789], ["Si", 0.0175, 0.3387, 0.8399], ["N", 0.865, 0.1919, 0.6262], ["Al", 0.1198, 0.0096, 0.7937], ["N", 0.722, 0.9528, 0.8251], ["N", 0.9221, 0.572, 0.8697], ["N", 0.8573, 0.2578, 0.8583], ["N", 0.6776, 0.3285, 0.8735], ["Si", 0.3335, 0.1329, 0.6999], ["N", 0.0631, 0.4738, 0.6344], ["Al", 0.8951, 0.5182, 0.7311], ["Si", 0.0001, 0.5585, 0.8997], ["Si", 0.9658, 0.3023, 0.9369], ["N", 0.3411, 0.7127, 0.9553], ["N", 0.4088, 0.4382, 0.7674], ["N", 0.7797, 0.1148, 0.7658], ["Al", 0.8257, 0.4285, 0.8459], ["N", 0.9007, 0.3896, 0.9149], ["Si", 0.7277, 0.485, 0.7876], ["N", 0.2699, 0.5033, 0.6754], ["N", 0.9564, 0.9265, 0.8179], ["N", 0.4506, 0.3035, 0.7176], ["N", 0.0534, 0.2517, 0.9118], ["N", 0.8336, 0.97, 0.6622], ["Si", 0.1886, 0.4296, 0.8945], ["N", 0.3058, 0.1965, 0.96], ["N", 0.2082, 0.3121, 0.7197], ["N", 0.2918, 0.3097, 0.8218], ["Si", 0.3514, 0.4583, 0.8429], ["Si", 0.9178, 0.8785, 0.6524], ["Si", 0.0125, 0.7093, 0.9482], ["Al", 0.8531, 0.6769, 0.8884], ["N", 0.9242, 0.0604, 0.7223], ["Si", 0.4893, 0.304, 0.9482], ["N", 0.4859, 0.4711, 0.8626], ["N", 0.5844, 0.4404, 0.6215], ["Si", 0.8417, 0.9029, 0.844], ["Al", 0.4734, 0.2711, 0.6435], ["Si", 0.6057, 0.1559, 0.6891], ["N", 0.0479, 0.9808, 0.6285], ["Si", 0.1828, 0.5692, 0.9453], ["N", 0.3342, 0.7697, 0.7274], ["N", 0.0136, 0.8488, 0.7721], ["N", 0.8528, 0.7048, 0.9596], ["N", 0.0089, 0.0084, 0.961], ["Al", 0.2205, 0.2957, 0.9348], ["Si", 0.0572, 0.8711, 0.71], ["N", 0.1626, 0.2764, 0.6312], ["N", 0.3291, 0.6917, 0.6272], ["N", 0.1723, 0.8789, 0.9575], ["Si", 0.6111, 0.325, 0.7356], ["N", 0.6076, 0.3329, 0.7702], ["Si", 0.6583, 0.5852, 0.6418], ["Si", 0.866, 0.8072, 0.791], ["N", 0.0604, 0.7356, 0.7281], ["N", 0.5819, 0.045, 0.8612], ["N", 0.6079, 0.2616, 0.9606], ["N", 0.6222, 0.9453, 0.6211], ["N", 0.8676, 0.0245, 0.8688], ["N", 0.6497, 0.602, 0.9102], ["N", 0.1767, 0.0783, 0.9115], ["Si", 0.752, 0.0501, 0.645], ["Si", 0.6225, 0.066, 0.7499], ["Al", 0.4794, 0.1619, 0.7884], ["N", 0.3312, 0.436, 0.9099], ["N", 0.5572, 0.8445, 0.9044], ["N", 0.553, 0.2616, 0.8234], ["Si", 0.551, 0.1886, 0.8572], ["N", 0.0179, 0.2557, 0.6778], ["N", 0.3868, 0.9888, 0.9086], ["N", 0.6744, 0.415, 0.8221], ["N", 0.4771, 0.0128, 0.77], ["N", 0.5617, 0.5612, 0.6706], ["N", 0.9733, 0.8336, 0.6811], ["N", 0.7221, 0.1045, 0.6776], ["Al", 0.5352, 0.8194, 0.9431], ["Si", 0.1073, 0.542, 0.7975], ["Si", 0.0181, 0.3021, 0.6418], ["Si", 0.3565, 0.201, 0.8301], ["N", 0.0063, 0.2215, 0.8152], ["Si", 0.1577, 0.6664, 0.7133], ["N", 0.7551, 0.7379, 0.8595], ["N", 0.455, 0.7257, 0.7731], ["Si", 0.1652, 0.0326, 0.947], ["N", 0.995, 0.6987, 0.9139], ["Si", 0.387, 0.5506, 0.7862], ["Si", 0.8607, 0.8688, 0.9478], ["N", 0.6765, 0.7865, 0.9581], ["N", 0.1775, 0.0415, 0.7198], ["Si", 0.0339, 0.7123, 0.7667], ["Al", 0.4864, 0.8167, 0.6422], ["N", 0.4169, 0.0231, 0.6901], ["N", 0.3757, 0.1427, 0.8629], ["N", 0.2047, 0.4647, 0.7902], ["N", 0.8028, 0.7266, 0.631], ["Si", 0.3759, 0.8473, 0.6929], ["Si", 0.2102, 0.5975, 0.6528], ["Si", 0.5389, 0.987, 0.8963], ["Si", 0.1593, 0.2856, 0.7969], ["Si", 0.8727, 0.091, 0.6893], ["N", 0.0476, 0.5853, 0.9609], ["N", 0.161, 0.5603, 0.9083], ["Si", 0.1979, 0.1307, 0.6367], ["N", 0.6356, 0.1891, 0.7247], ["N", 0.7278, 0.473, 0.7178], ["N", 0.465, 0.2914, 0.9125], ["Si", 0.6639, 0.1497, 0.9479], ["N", 0.1859, 0.4227, 0.8581], ["N", 0.8324, 0.1969, 0.9593], ["N", 0.54, 0.4726, 0.9613], ["Al", 0.8574, 0.0725, 0.7971], ["Si", 0.483, 0.7453, 0.7369], ["N", 0.7383, 0.6416, 0.7993], ["Al", 0.6889, 0.7902, 0.8943], ["N", 0.5967, 0.2846, 0.6698], ["Si", 0.7847, 0.9826, 0.7473], ["Al", 0.3508, 0.826, 0.7692], ["N", 0.5329, 0.9815, 0.9589]]}, "structure_after_r2scan": {"lattice_angstrom": [[9.567, 5.524, 0.0], [-9.567, 5.524, 0.0], [0.0, 0.0, 47.667]], "sites_fractional": [["Ga", 0.0092, 0.4939, 0.5946], ["Ga", 0.1691, 0.8293, 0.5834], ["Ga", 0.0054, 0.9958, 0.5905], ["Ga", 0.1734, 0.3248, 0.5905], ["Ga", 0.3297, 0.6613, 0.5896], ["Ga", 0.339, 0.1597, 0.5844], ["Ga", 0.5038, 0.4916, 0.588], ["Ga", 0.6619, 0.83, 0.5896], ["Ga", 0.5142, 0.9911, 0.5905], ["Ga", 0.6679, 0.3363, 0.5846], ["Ga", 0.8294, 0.674, 0.5943], ["Ga", 0.8398, 0.1683, 0.5881], ["N", 0.1613, 0.6582, 0.5755], ["N", 0.3427, 0.9896, 0.575], ["N", 0.1676, 0.1599, 0.574], ["N", 0.3349, 0.4946, 0.5766], ["N", 0.4964, 0.8229, 0.5737], ["N", 0.5023, 0.3281, 0.5716], ["N", 0.668, 0.666, 0.575], ["N", 0.8356, 0.9952, 0.5766], ["N", 0.6695, 0.1676, 0.5755], ["N", 0.8411, 0.5046, 0.5803], ["N", 0.9996, 0.8274, 0.5758], ["N", 0.0094, 0.3344, 0.5757], ["Ga", 0.1658, 0.6636, 0.5343], ["Ga", 0.3359, 0.9989, 0.5337], ["Ga", 0.1654, 0.1663, 0.534], ["Ga", 0.3333, 0.4988, 0.5352], ["Ga", 0.4997, 0.8316, 0.5339], ["Ga", 0.5002, 0.3337, 0.5322], ["Ga", 0.667, 0.6671, 0.5347], ["Ga", 0.8334, 0.9985, 0.5351], ["Ga", 0.6665, 0.1658, 0.5341], ["Ga", 0.8371, 0.5035, 0.5359], ["Ga", 0.998, 0.8325, 0.5345], ["Ga", 0.0023, 0.3345, 0.5351], ["N", 0.0, 0.5, 0.5207], ["N", 0.1667, 0.8333, 0.5207], ["N", 0.0, 0.0, 0.5207], ["N", 0.1667, 0.3333, 0.5207], ["N", 0.3333, 0.6667, 0.5207], ["N", 0.3333, 0.1667, 0.5207], ["N", 0.5, 0.5, 0.5207], ["N", 0.6667, 0.8333, 0.5207], ["N", 0.5, 0.0, 0.5207], ["N", 0.6667, 0.3333, 0.5207], ["N", 0.8333, 0.6667, 0.5207], ["N", 0.8333, 0.1667, 0.5207], ["Ga", 0.0, 0.5, 0.4796], ["Ga", 0.1667, 0.8333, 0.4796], ["Ga", 0.0, 0.0, 0.4796], ["Ga", 0.1667, 0.3333, 0.4796], ["Ga", 0.3333, 0.6667, 0.4796], ["Ga", 0.3333, 0.1667, 0.4796], ["Ga", 0.5, 0.5, 0.4796], ["Ga", 0.6667, 0.8333, 0.4796], ["Ga", 0.5, 0.0, 0.4796], ["Ga", 0.6667, 0.3333, 0.4796], ["Ga", 0.8333, 0.6667, 0.4796], ["Ga", 0.8333, 0.1667, 0.4796], ["N", 0.1667, 0.6667, 0.4662], ["N", 0.3333, 1.0, 0.4662], ["N", 0.1667, 0.1667, 0.4662], ["N", 0.3333, 0.5, 0.4662], ["N", 0.5, 0.8333, 0.4662], ["N", 0.5, 0.3333, 0.4662], ["N", 0.6667, 0.6667, 0.4662], ["N", 0.8333, 1.0, 0.4662], ["N", 0.6667, 0.1667, 0.4662], ["N", 0.8333, 0.5, 0.4662], ["N", 0.0, 0.8333, 0.4662], ["N", 1.0, 0.3333, 0.4662], ["Ga", 0.1667, 0.6667, 0.4252], ["Ga", 0.3333, 1.0, 0.4252], ["Ga", 0.1667, 0.1667, 0.4252], ["Ga", 0.3333, 0.5, 0.4252], ["Ga", 0.5, 0.8333, 0.4252], ["Ga", 0.5, 0.3333, 0.4252], ["Ga", 0.6667, 0.6667, 0.4252], ["Ga", 0.8333, 1.0, 0.4252], ["Ga", 0.6667, 0.1667, 0.4252], ["Ga", 0.8333, 0.5, 0.4252], ["Ga", 0.0, 0.8333, 0.4252], ["Ga", 1.0, 0.3333, 0.4252], ["N", 0.0, 0.5, 0.4117], ["N", 0.1667, 0.8333, 0.4117], ["N", 0.0, 0.0, 0.4117], ["N", 0.1667, 0.3333, 0.4117], ["N", 0.3333, 0.6667, 0.4117], ["N", 0.3333, 0.1667, 0.4117], ["N", 0.5, 0.5, 0.4117], ["N", 0.6667, 0.8333, 0.4117], ["N", 0.5, 0.0, 0.4117], ["N", 0.6667, 0.3333, 0.4117], ["N", 0.8333, 0.6667, 0.4117], ["N", 0.8333, 0.1667, 0.4117], ["Ga", 0.0, 0.5, 0.3707], ["Ga", 0.1667, 0.8333, 0.3707], ["Ga", 0.0, 0.0, 0.3707], ["Ga", 0.1667, 0.3333, 0.3707], ["Ga", 0.3333, 0.6667, 0.3707], ["Ga", 0.3333, 0.1667, 0.3707], ["Ga", 0.5, 0.5, 0.3707], ["Ga", 0.6667, 0.8333, 0.3707], ["Ga", 0.5, 0.0, 0.3707], ["Ga", 0.6667, 0.3333, 0.3707], ["Ga", 0.8333, 0.6667, 0.3707], ["Ga", 0.8333, 0.1667, 0.3707], ["N", 0.1667, 0.6667, 0.3572], ["N", 0.3333, 1.0, 0.3572], ["N", 0.1667, 0.1667, 0.3572], ["N", 0.3333, 0.5, 0.3572], ["N", 0.5, 0.8333, 0.3572], ["N", 0.5, 0.3333, 0.3572], ["N", 0.6667, 0.6667, 0.3572], ["N", 0.8333, 1.0, 0.3572], ["N", 0.6667, 0.1667, 0.3572], ["N", 0.8333, 0.5, 0.3572], ["N", 0.0, 0.8333, 0.3572], ["N", 1.0, 0.3333, 0.3572], ["H", 0.3333, 1.0, 0.3358], ["H", 0.1667, 0.1667, 0.3358], ["H", 0.3333, 0.5, 0.3358], ["H", 0.5, 0.8333, 0.3358], ["H", 0.6667, 0.6667, 0.3358], ["H", 0.6667, 0.1667, 0.3358], ["H", 0.8333, 0.5, 0.3358], ["H", 0.0, 0.8333, 0.3358], ["H", 1.0, 0.3333, 0.3358], ["Ga", 0.0002, 0.5133, 0.9988], ["Ga", 0.1677, 0.8438, 0.0005], ["Ga", 0.0, 0.0089, 0.0019], ["Ga", 0.1591, 0.3494, 0.9972], ["Ga", 0.3338, 0.6792, 0.998], ["Ga", 0.3268, 0.1755, 0.0013], ["Ga", 0.4998, 0.4979, 0.0003], ["Ga", 0.6655, 0.8296, 0.0006], ["Ga", 0.5054, 0.0031, 0.9996], ["Ga", 0.6578, 0.3277, 0.9988], ["Ga", 0.8316, 0.6723, 0.0016], ["Ga", 0.8348, 0.1758, 0.9988], ["N", 0.1702, 0.6778, 0.014], ["N", 0.3367, 0.0085, 0.0125], ["N", 0.1617, 0.1804, 0.0137], ["N", 0.3335, 0.508, 0.0109], ["N", 0.5017, 0.8349, 0.0134], ["N", 0.4967, 0.3332, 0.0149], ["N", 0.664, 0.6658, 0.0147], ["N", 0.829, 0.0031, 0.0128], ["N", 0.6672, 0.1684, 0.014], ["N", 0.8271, 0.5008, 0.012], ["N", 0.0004, 0.8391, 0.0145], ["N", 0.9969, 0.3443, 0.0134], ["Ga", 0.1675, 0.668, 0.0545], ["Ga", 0.3343, 0.0012, 0.0541], ["Ga", 0.1662, 0.1694, 0.0545], ["Ga", 0.3328, 0.5008, 0.0533], ["Ga", 0.4998, 0.833, 0.0544], ["Ga", 0.5002, 0.3332, 0.055], ["Ga", 0.6661, 0.6663, 0.0552], ["Ga", 0.8322, 0.0007, 0.0542], ["Ga", 0.667, 0.1669, 0.0544], ["Ga", 0.8323, 0.4991, 0.0538], ["Ga", 0.0005, 0.8338, 0.0551], ["Ga", 0.9998, 0.3346, 0.0541], ["N", 0.0, 0.5, 0.0679], ["N", 0.1667, 0.8333, 0.0679], ["N", 0.0, 0.0, 0.0679], ["N", 0.1667, 0.3333, 0.0679], ["N", 0.3333, 0.6667, 0.0679], ["N", 0.3333, 0.1667, 0.0679], ["N", 0.5, 0.5, 0.0679], ["N", 0.6667, 0.8333, 0.0679], ["N", 0.5, 0.0, 0.0679], ["N", 0.6667, 0.3333, 0.0679], ["N", 0.8333, 0.6667, 0.0679], ["N", 0.8333, 0.1667, 0.0679], ["Ga", 0.0, 0.5, 0.109], ["Ga", 0.1667, 0.8333, 0.109], ["Ga", 0.0, 0.0, 0.109], ["Ga", 0.1667, 0.3333, 0.109], ["Ga", 0.3333, 0.6667, 0.109], ["Ga", 0.3333, 0.1667, 0.109], ["Ga", 0.5, 0.5, 0.109], ["Ga", 0.6667, 0.8333, 0.109], ["Ga", 0.5, 0.0, 0.109], ["Ga", 0.6667, 0.3333, 0.109], ["Ga", 0.8333, 0.6667, 0.109], ["Ga", 0.8333, 0.1667, 0.109], ["N", 0.1667, 0.6667, 0.1224], ["N", 0.3333, 1.0, 0.1224], ["N", 0.1667, 0.1667, 0.1224], ["N", 0.3333, 0.5, 0.1224], ["N", 0.5, 0.8333, 0.1224], ["N", 0.5, 0.3333, 0.1224], ["N", 0.6667, 0.6667, 0.1224], ["N", 0.8333, 1.0, 0.1224], ["N", 0.6667, 0.1667, 0.1224], ["N", 0.8333, 0.5, 0.1224], ["N", 0.0, 0.8333, 0.1224], ["N", 1.0, 0.3333, 0.1224], ["Ga", 0.1667, 0.6667, 0.1635], ["Ga", 0.3333, 1.0, 0.1635], ["Ga", 0.1667, 0.1667, 0.1635], ["Ga", 0.3333, 0.5, 0.1635], ["Ga", 0.5, 0.8333, 0.1635], ["Ga", 0.5, 0.3333, 0.1635], ["Ga", 0.6667, 0.6667, 0.1635], ["Ga", 0.8333, 1.0, 0.1635], ["Ga", 0.6667, 0.1667, 0.1635], ["Ga", 0.8333, 0.5, 0.1635], ["Ga", 0.0, 0.8333, 0.1635], ["Ga", 1.0, 0.3333, 0.1635], ["N", 0.0, 0.5, 0.1769], ["N", 0.1667, 0.8333, 0.1769], ["N", 0.0, 0.0, 0.1769], ["N", 0.1667, 0.3333, 0.1769], ["N", 0.3333, 0.6667, 0.1769], ["N", 0.3333, 0.1667, 0.1769], ["N", 0.5, 0.5, 0.1769], ["N", 0.6667, 0.8333, 0.1769], ["N", 0.5, 0.0, 0.1769], ["N", 0.6667, 0.3333, 0.1769], ["N", 0.8333, 0.6667, 0.1769], ["N", 0.8333, 0.1667, 0.1769], ["Ga", 0.0, 0.5, 0.2179], ["Ga", 0.1667, 0.8333, 0.2179], ["Ga", 0.0, 0.0, 0.2179], ["Ga", 0.1667, 0.3333, 0.2179], ["Ga", 0.3333, 0.6667, 0.2179], ["Ga", 0.3333, 0.1667, 0.2179], ["Ga", 0.5, 0.5, 0.2179], ["Ga", 0.6667, 0.8333, 0.2179], ["Ga", 0.5, 0.0, 0.2179], ["Ga", 0.6667, 0.3333, 0.2179], ["Ga", 0.8333, 0.6667, 0.2179], ["Ga", 0.8333, 0.1667, 0.2179], ["N", 0.1667, 0.6667, 0.2314], ["N", 0.3333, 1.0, 0.2314], ["N", 0.1667, 0.1667, 0.2314], ["N", 0.3333, 0.5, 0.2314], ["N", 0.5, 0.8333, 0.2314], ["N", 0.5, 0.3333, 0.2314], ["N", 0.6667, 0.6667, 0.2314], ["N", 0.8333, 1.0, 0.2314], ["N", 0.6667, 0.1667, 0.2314], ["N", 0.8333, 0.5, 0.2314], ["N", 0.0, 0.8333, 0.2314], ["N", 1.0, 0.3333, 0.2314], ["H", 0.3333, 1.0, 0.2528], ["H", 0.1667, 0.1667, 0.2528], ["H", 0.3333, 0.5, 0.2528], ["H", 0.5, 0.8333, 0.2528], ["H", 0.6667, 0.6667, 0.2528], ["H", 0.6667, 0.1667, 0.2528], ["H", 0.8333, 0.5, 0.2528], ["H", 0.0, 0.8333, 0.2528], ["H", 1.0, 0.3333, 0.2528], ["N", 0.7599, 0.8763, 0.7745], ["N", 0.4389, 0.5932, 0.7222], ["N", 0.9681, 0.4607, 0.8225], ["Si", 0.3665, 0.4144, 0.7349], ["N", 0.1634, 0.7135, 0.7823], ["N", 0.3445, 0.16, 0.6223], ["N", 0.2803, 0.2015, 0.6707], ["Si", 0.7655, 0.2791, 0.8919], ["N", 0.1296, 0.3945, 0.9567], ["Al", 0.6201, 0.5761, 0.834], ["N", 0.0868, 0.1515, 0.7716], ["Si", 0.4412, 0.6196, 0.6866], ["N", 0.9041, 0.5432, 0.772], ["N", 0.2877, 0.0867, 0.8036], ["Al", 0.974, 0.0638, 0.8993], ["Al", 0.3369, 0.8959, 0.943], ["N", 0.8563, 0.8857, 0.9137], ["Si", 0.3357, 0.1229, 0.8985], ["Al", 0.2104, 0.319, 0.6715], ["N", 0.0414, 0.5037, 0.7198], ["N", 0.6678, 0.1343, 0.9122], ["Si", 0.0927, 0.1456, 0.735], ["Al", 0.5888, 0.8031, 0.7991], ["Si", 0.4768, 0.4539, 0.8971], ["Al", 0.1053, 0.4007, 0.7052], ["N", 0.4772, 0.7888, 0.679], ["N", 0.4547, 0.6062, 0.8181], ["N", 0.6073, 0.9183, 0.7325], ["Si", 0.7379, 0.0723, 0.8529], ["Si", 0.6593, 0.62, 0.946], ["Al", 0.6116, 0.4535, 0.691], ["N", 0.2028, 0.7233, 0.6784], ["Si", 0.0056, 0.3438, 0.839], ["N", 0.8551, 0.197, 0.6266], ["Al", 0.1065, 0.0135, 0.793], ["N", 0.71, 0.9554, 0.8243], ["N", 0.9083, 0.5696, 0.8703], ["N", 0.8481, 0.2544, 0.8594], ["N", 0.6654, 0.3263, 0.8737], ["Si", 0.3282, 0.141, 0.7003], ["N", 0.0565, 0.4766, 0.6347], ["Al", 0.8933, 0.521, 0.7313], ["Si", 0.9878, 0.5581, 0.8998], ["Si", 0.9581, 0.3034, 0.9363], ["N", 0.3343, 0.7127, 0.9559], ["N", 0.3753, 0.43, 0.7692], ["N", 0.7713, 0.1163, 0.7658], ["Al", 0.8125, 0.4311, 0.8455], ["N", 0.8898, 0.3888, 0.915], ["Si", 0.7222, 0.4824, 0.7883], ["N", 0.2604, 0.5076, 0.6761], ["N", 0.9421, 0.9284, 0.8173], ["N", 0.4427, 0.3103, 0.7193], ["N", 0.043, 0.2525, 0.9111], ["N", 0.8232, 0.9744, 0.6615], ["Si", 0.1811, 0.436, 0.8935], ["N", 0.3024, 0.193, 0.9609], ["N", 0.1959, 0.3136, 0.7206], ["N", 0.2763, 0.3128, 0.8223], ["Si", 0.3408, 0.4646, 0.8419], ["Si", 0.9095, 0.8817, 0.6517], ["Si", 0.0035, 0.7088, 0.9482], ["Al", 0.835, 0.6704, 0.8879], ["N", 0.9131, 0.0612, 0.7221], ["Si", 0.482, 0.3056, 0.948], ["N", 0.4748, 0.475, 0.8619], ["N", 0.5563, 0.467, 0.6241], ["Si", 0.8247, 0.9008, 0.8427], ["Al", 0.4765, 0.2976, 0.6436], ["Si", 0.5983, 0.1645, 0.6891], ["N", 0.0478, 0.9858, 0.6294], ["Si", 0.1754, 0.5688, 0.9452], ["N", 0.3246, 0.7794, 0.7269], ["N", 0.0006, 0.8518, 0.7714], ["N", 0.8453, 0.7058, 0.9603], ["N", 0.0025, 0.0074, 0.9619], ["Al", 0.2109, 0.2868, 0.9313], ["Si", 0.0502, 0.8785, 0.71], ["N", 0.1554, 0.2794, 0.6314], ["N", 0.3225, 0.7005, 0.6274], ["N", 0.1648, 0.8788, 0.9578], ["Si", 0.6011, 0.33, 0.7359], ["N", 0.6018, 0.3353, 0.7708], ["Si", 0.6207, 0.6288, 0.6401], ["Si", 0.853, 0.8074, 0.7899], ["N", 0.0496, 0.7384, 0.7278], ["N", 0.569, 0.046, 0.8611], ["N", 0.6021, 0.2643, 0.9607], ["N", 0.6025, 0.9566, 0.6231], ["N", 0.8375, 0.01, 0.8701], ["N", 0.6425, 0.6026, 0.91], ["N", 0.1697, 0.0887, 0.9128], ["Si", 0.7373, 0.0557, 0.6452], ["Si", 0.6137, 0.0713, 0.7498], ["Al", 0.4674, 0.1645, 0.7883], ["N", 0.3218, 0.4398, 0.9093], ["N", 0.5488, 0.848, 0.9047], ["N", 0.5385, 0.2658, 0.8239], ["Si", 0.5378, 0.19, 0.8568], ["N", 0.0106, 0.2599, 0.6778], ["N", 0.378, 0.9932, 0.9091], ["N", 0.658, 0.415, 0.8227], ["N", 0.4708, 0.0181, 0.771], ["N", 0.5633, 0.5772, 0.6747], ["N", 0.9654, 0.8444, 0.6817], ["N", 0.7156, 0.1118, 0.6785], ["Al", 0.5282, 0.8205, 0.9428], ["Si", 0.0623, 0.5384, 0.7936], ["Si", 0.0098, 0.3046, 0.6417], ["Si", 0.3432, 0.2062, 0.8295], ["N", 0.9966, 0.223, 0.8159], ["Si", 0.1516, 0.6734, 0.7126], ["N", 0.743, 0.7378, 0.8592], ["N", 0.4387, 0.7293, 0.7727], ["Si", 0.1588, 0.0338, 0.9476], ["N", 0.9798, 0.6965, 0.9143], ["Si", 0.3603, 0.5544, 0.7857], ["Si", 0.8536, 0.8696, 0.9482], ["N", 0.669, 0.7872, 0.9588], ["N", 0.1715, 0.0467, 0.7209], ["Si", 0.0333, 0.7239, 0.7656], ["Al", 0.5005, 0.7855, 0.6402], ["N", 0.4107, 0.0317, 0.6904], ["N", 0.3621, 0.1447, 0.8629], ["N", 0.1771, 0.4691, 0.7899], ["N", 0.7993, 0.7331, 0.6314], ["Si", 0.3704, 0.854, 0.6907], ["Si", 0.2051, 0.6044, 0.6523], ["Si", 0.5289, 0.9894, 0.896], ["Si", 0.1478, 0.2939, 0.7956], ["Si", 0.8645, 0.0949, 0.6886], ["N", 0.0408, 0.5865, 0.9613], ["N", 0.1502, 0.5618, 0.9087], ["Si", 0.1972, 0.1357, 0.6376], ["N", 0.6265, 0.195, 0.7251], ["N", 0.7241, 0.483, 0.7208], ["N", 0.4522, 0.2949, 0.9128], ["Si", 0.657, 0.1518, 0.9475], ["N", 0.1749, 0.4303, 0.8577], ["N", 0.8253, 0.1984, 0.9594], ["N", 0.5342, 0.4744, 0.9618], ["Al", 0.8557, 0.0764, 0.7959], ["Si", 0.4671, 0.7499, 0.7362], ["N", 0.7376, 0.6397, 0.7991], ["Al", 0.6903, 0.811, 0.8923], ["N", 0.5926, 0.2987, 0.6711], ["Si", 0.7723, 0.9828, 0.7466], ["Al", 0.3399, 0.8329, 0.7689], ["N", 0.5258, 0.9828, 0.9592]]}, "definitions": "The barrier for holes is the channel's valence edge less the insulator's, and that for electrons is the insulator's conduction edge less the channel's. By our own rule, the glass's valence edge passes over one filled level for every 20 anions, which in oxides usually puts it 0.2 to 0.7 eV under the highest, and with nitrogen can put it further. Its conduction edge passes over up to as many empty levels that are spread over fewer than ten atoms.", "run_times": ["r²SCAN and HSE06 on the channel's crystal (4 atoms): 11 s on 16 vCPUs (Intel Xeon).", "melt, quench and vibrations of the glass with PET-MAD, 6 runs (134 atoms): 1,958 to 2,978 s each on 4 vCPUs (AMD EPYC, Intel Xeon).", "r²SCAN relaxation of the glass in the DFT code, 6 runs (134 atoms): 81 to 222 s each on 16 vCPUs (AMD EPYC, Intel Xeon).", "levels of the glass in the DFT code, once with HSE06 and twice with dielectric-dependent PBE0, 6 runs (134 atoms): 205 to 304 s each on 16 vCPUs (AMD EPYC).", "melt and quench of the insulator on the channel with PET-MAD, 10 runs (317 atoms): 1,089 to 10,343 s each on 16 vCPUs (AMD EPYC, Intel Xeon).", "r²SCAN relaxation of the stack in the DFT code, 10 runs (407 atoms): 292 to 1,102 s each on 16 vCPUs (AMD EPYC, Intel Xeon)."]}